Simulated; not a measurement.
{"formula": "La2Pt2In", "space_group": "P4/mbm", "property": "relaxed structure and formation energy", "method": {"name": "r²SCAN", "program": "our DFT code", "known_error": "On alloys and other crystals with few anions or none in our tests, it missed measured formation enthalpies by 0.05 eV per atom and volumes by 1.5% on average. Its competing phases and elements may have used any of our builds. Put on one zero, their energies agreed within 0.13 meV per atom in nine of ten, but about one magnetic run in fifty ended in another state."}, "notes": ["A learned potential took the relaxation's first steps, and DFT finished it. No distortion of lower symmetry was looked for, except any that an order of spins or orbitals brings, so the crystal may be unstable against one.", "The values with spin–orbit coupling rest on a further run, with no atom moved. All the others leave it out. In our tests on six compounds, our DFT code and VASP differed by 0.01 eV per atom on average in the coupling's effect on the formation energy.", "The hull is built from a list of measured and predicted phases of these elements, in the same method. Most of those were relaxed by a learned potential and then loosely by DFT, which in a few left the potential's cell as it was.", "In our tests the cohesive energies of 22 transition metals missed by 0.4 eV per atom on average, and a compound carries its elements' errors in proportion.", "The states at the Fermi level are averaged over about 0.1 eV.", "The formation energy is relative to double hcp La, fcc Pt and tetragonal In."], "structure": {"cell": {"a": 7.94, "c": 3.931}, "sites": [["La", "4g", 0.1738, 0.6738, 0], ["Pt", "4h", 0.3698, 0.8698, 0.5], ["In", "2b", 0, 0, 0.5]], "relaxed_in": "r²SCAN", "before_relaxation": {"source": "a calculated one from the Alexandria database", "space_group": "P4/mbm", "cell": {"a": 7.96, "c": 3.94}, "sites": [["La", "4g", 0.173, 0.673, 0], ["Pt", "4h", 0.3692, 0.8692, 0.5], ["In", "2b", 0, 0, 0.5]]}}, "values": {"formation_energy_eV_per_atom": -1.161, "energy_above_hull_meV_per_atom": 10, "cohesive_energy_eV_per_atom": 5.49, "band_gap_eV": 0.0, "states_at_fermi_level_per_eV_per_atom": 0.64, "unenhanced_sommerfeld_coefficient_mJ_per_K2_per_mol_of_atoms": 1.51, "density_g_per_cm3": 10.49, "volume_Å3_per_atom": 24.79, "magnetic_order": "none", "formation_energy_with_spin_orbit_eV_per_atom": -1.126, "band_gap_with_spin_orbit_eV": 0.0, "states_at_fermi_level_with_spin_orbit_per_eV_per_atom": 0.64, "dimensions_of_bonding": 3, "is_polar": false, "nearest_neighbours_Å": {"Pt–Pt": 2.92, "La–Pt": 2.95, "Pt–In": 3.11}, "neighbours": {"La": "6 Pt (2 at 2.95 and 4 at 3.13 Å), 4 In at 3.53 Å and 3 La (1 at 3.90 and 2 at 3.93 Å)", "Pt": "1 Pt at 2.92 Å, 6 La (2 at 2.95 and 4 at 3.13 Å) and 2 In at 3.11 Å", "In": "4 Pt at 3.11 Å and 8 La at 3.53 Å"}, "shortest_distances_of_other_pairs_Å": {"In–In": 3.93}, "lowest_mixture_of_other_formulas": [{"formula": "LaPtIn", "space_group": "P-62m", "share_of_atoms": 0.6, "formation_energy_eV_per_atom": -1.104, "structure_is_from": "the Materials Project"}, {"formula": "LaPt", "space_group": "Cmcm", "share_of_atoms": 0.4, "formation_energy_eV_per_atom": -1.273, "structure_is_from": "the Materials Project"}], "energy_above_that_mixture_meV_per_atom": 10}, "notes_on_the_results": {"notes": ["Learned potentials relaxed some other structures of this formula and put them higher, and DFT didn't calculate them, so one may still be lower. The nearest is in space group Pbam, and is estimated to lie about 15 meV per atom higher.", "The relaxed crystal is itself among the listed phases, one built by analogy with a form of Ce₂Pt₂In.", "No lower state came from starting with parallel or opposed spins."]}, "run_times": {"relaxation_and_ground_state": ["The learned potential PET-MAD, first guess at the structure, which DFT may not use (10 atoms): 14 s on 4 vCPUs (AMD EPYC).", "Our DFT code, r²SCAN single point, 9 runs (10 atoms): from 10 s (160 k-points, light settings) to 30 s (160 k-points, spin-polarised, light settings) on 4 vCPUs (AMD EPYC), summing to 2.5 min.", "Our DFT code, r²SCAN single point, 3 runs (20 atoms, 96 k-points, spin-polarised, light settings): 15 to 23 s each on 16 vCPUs (AMD EPYC), summing to 53 s.", "Our DFT code, r²SCAN relaxation, 2 runs (10 atoms): 9 s (160 k-points, 5 steps) and 13 s (350 k-points, 4 steps) on 16 vCPUs (AMD EPYC).", "Our DFT code, r²SCAN single point with band energies (10 atoms, 180 k-points, bands at 109 k-points): 11 s on 16 vCPUs (AMD EPYC).", "Our DFT code, r²SCAN single point with density of states (10 atoms, 108 k-points, 864-point k-mesh for the density of states): 28 s on 4 vCPUs (AMD EPYC).", "Our DFT code, r²SCAN+SOC single point with density of states (10 atoms, 108 k-points, 864-point k-mesh for the density of states): 29 s on 16 vCPUs (AMD EPYC).", "Together these used 44 vCPU-minutes."]}}